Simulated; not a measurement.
{"formula": "HfTe", "space_group": "P-6m2", "property": "plasma frequency and Fermi velocity", "method": {"name": "r²SCAN", "program": "The DFT code and BoltzTraP2 26.3.1", "known_error": "In our tests on 28 metals, its plasma frequencies missed the measured ones by 13% in the median and were mostly too high, most of all in the magnets Fe and FeSn, at 1.7 and 2.6 times the measured."}, "notes": ["BoltzTraP2 interpolated the bands from 15960 irreducible k-points. The sums over the Fermi surface are at 300 K, without spin–orbit coupling. The plasma frequency is Drude's, unscreened. All electrons are taken to have one mean free path λ, which isn't calculated. Correlations that make electrons heavier are left out."], "caution": "Some of these results are doubtful; see the notes after them.", "values": {"plasma_frequency_eV": 0.92, "rms_fermi_velocity_1e5_m_per_s": 2.9, "resistivity_times_mean_free_path_1e-16_ohm_m2": 206, "lowest_plasma_frequency_eV": 0.85, "highest_plasma_frequency_eV": 1.05, "resistivity_times_mean_free_path_along_best_axis_1e-16_ohm_m2": 187, "resistivity_times_mean_free_path_along_worst_axis_1e-16_ohm_m2": 217}, "structure": {"cell": {"a": 3.75, "c": 3.851}, "sites": [["Hf", "1a", 0, 0, 0], ["Te", "1d", "1/3", "2/3", 0.5]], "relaxed_in": "r²SCAN", "starting_structure": "a calculated one from the Alexandria database"}, "ground_state": {"method": "r²SCAN", "program": "dft", "energy_above_hull_meV_per_atom": 42, "magnetic_order": "none"}, "notes_on_the_results": {"notes": ["The plasma frequency is 0.85 eV in the ab plane and 1.05 along c, with a root mean square of 0.92. On their own k-mesh, these sums have 0.091 states per eV and atom at the Fermi level.", "The resistivity times λ is 217 × 10⁻¹⁶ Ω m² in the ab plane and 187 along c, with a harmonic mean of 206.", "In this method it has few carriers, whose number rests on a slight overlap of the bands, so these figures are only rough.", "The remaining notes are on the crystal's structure and ground state.", "Another structure of this formula, one from Alexandria in space group P4/nmm, lies 14 meV per atom below the crystal.", "Spin–orbit coupling takes the ground state's density of states at the Fermi level from 0.09 to 0.11 per eV per atom."]}, "run_times": {"this_property": ["r²SCAN single point with band energies, 9 runs (2 atoms, 1,210 k-points): from 8 s (bands at 320 k-points) to 49 s (bands at 2,160 k-points) on 4 vCPUs, summing to 2.2 min.", "r²SCAN single point with band energies, 6 runs (2 atoms, 1,210 k-points): from 10 s (bands at 2,925 k-points) to 17 s (bands at 3,990 k-points) on 16 vCPUs (AMD EPYC), summing to 81 s.", "BoltzTraP2, band interpolation and Boltzmann transport, 4 runs (2 atoms, 3 bands): from 5 s (140 irreducible k-points) to 53 s (2,160 irreducible k-points) on 4 vCPUs (AMD EPYC), summing to 78 s.", "BoltzTraP2, band interpolation and Boltzmann transport, 2 runs (2 atoms, 3 bands): 3.0 min (5,850 irreducible k-points) and 26 min (15,960 irreducible k-points) on 32 vCPUs.", "Together these used 16 vCPU-hours."]}}